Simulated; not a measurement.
{"formula": "AgVO3·H2O", "space_group": "Pnma", "property": "point defect", "of": {"defect": "O vacancy", "site": ["O", "4c", 0.4513, 0.25, 0.8372]}, "method": {"name": "r²SCAN+rVV10 supercell at one k-point, searched from several starting structures in PBEsol, corrected for its size, and set against HSE06's band edges", "program": "VASP 6.6.1, with our DFT code for the band edges and the permittivity, and pydefect 0.10.1 for the correction", "known_error": "Seven anion vacancies' levels were 0.6 eV from measured ones on average; formation energies were 0.5 eV off for Schottky and Frenkel pairs, nearly all in halides, and a like calculation of neutral oxygen vacancies was 0.8 eV off."}, "notes": ["The remaining notes are on the crystal's structure and ground state.", "r²SCAN+rVV10 puts Cu's and Ag's filled d levels too high, so such a compound's gap is typically 0.8 to 1.5 eV too narrow, and can close."], "caution": "Some of these results are doubtful; see the notes after them.", "values": {"host_band_gap_eV": 3.33, "stable_charges": [2, 1, 0, -1, -2], "transition_levels": [{"charges": "+2/+1", "above_valence_band_eV": 1.37, "below_conduction_band_eV": 1.96}, {"charges": "+1/0", "above_valence_band_eV": 1.75, "below_conduction_band_eV": 1.58}, {"charges": "0/-1", "above_valence_band_eV": 2.05, "below_conduction_band_eV": 1.28}, {"charges": "-1/-2", "above_valence_band_eV": 3.06, "below_conduction_band_eV": 0.27}], "formation_energy_with_fermi_level_at_valence_band_top_eV": {"+2": -1.02, "+1": 0.35, "0": 2.1, "-1": 4.15, "-2": 7.22}, "formation_energy_with_fermi_level_in_mid_gap_eV": 2.02, "growth_for_these_energies": {"favours_the_defect": "most", "chemical_potentials_from_elements_at_0_K_eV": {"O": -1.13}, "in_equilibrium_with": ["the phases into which the crystal would decompose, in its place", "elemental Ag", "solid AgVO₃ from the Materials Project", "solid Ag₂V₄O₁₁ from the Materials Project"]}, "opposite_growth": {"chemical_potentials_from_elements_at_0_K_eV": {"O": -1.1}, "in_equilibrium_with": ["the phases into which the crystal would decompose, in its place", "O₂ gas at 1000 K and 1 bar"], "adds_to_formation_energy_eV": 0.03}, "unpaired_electrons": {"+2": 0, "+1": 1, "0": 0, "-1": 1, "-2": 0}, "capture_of_a_carrier": {"charge_before": 0, "captures": "hole", "zero_phonon_line_eV": 1.75, "relaxation_energy_eV": 1.08, "mean_phonon_energy_meV": null, "huang_rhys_factor": null, "classical_barrier_to_nonradiative_capture_eV": null, "emission_peak_if_radiative_eV": 0.67, "emission_width_at_300_K_eV": 0.57}}, "structure": {"cell": {"a": 6.565, "b": 3.69, "c": 15.382}, "sites": [["Ag", "4c", 0.0861, 0.25, 0.0941], ["V", "4c", 0.3804, 0.25, 0.9387], ["O", "4c", 0.0842, 0.25, 0.4685], ["O", "4c", 0.1243, 0.25, 0.9453], ["O", "4c", 0.1995, 0.25, 0.2282], ["O", "4c", 0.4513, 0.25, 0.8372], ["H", "8d", 0.1427, 0.0449, 0.2608]], "relaxed_in": "r²SCAN+rVV10", "starting_structure": "a measured one from the Crystallography Open Database"}, "ground_state": {"method": "r²SCAN+rVV10", "program": "our DFT code", "energy_above_hull_meV_per_atom": 57, "magnetic_order": "none"}, "notes_on_the_results": {"notes": ["Charges from +2 to −2 were calculated, in a supercell of 128 atoms whose images lie 9.9 Å apart. There, at one mean-value k-point, away from Γ, VASP relaxed 19 defect structures with PBEsol, and then, with r²SCAN+rVV10, the best at each charge that the defect held. A relaxation stops, often at its first step in the second functional, once it is predicted to gain under 4 meV more in the first or 8 meV in the second, and that gain is counted. One that runs out of steps may have up to 50 meV left. The size correction (after Kumagai and Oba) uses a static permittivity taken as 6.3 to 14.6 by axis. In our DFT code's perturbation theory with r²SCAN a polar vibration is too near zero in frequency to fix the permittivity, and that vibration is taken as real and very soft. Of three sites it is on the one that is lowest at a charge of +2, by 0.08 and 1.43 eV in PBEsol. Its other charges were started only there, and on another site its levels may differ. Of the four sites that O has, only three were calculated.", "Aligned by the mean electrostatic potential, HSE06's valence-band top lies 0.73 eV below r²SCAN+rVV10's, and its conduction-band bottom 0.57 eV above r²SCAN+rVV10's, whose gap is 2.04 eV with the supercell's settings. Unless it is said below, a deep level stays put while those edges move, so its depth changes by that edge's shift.", "At a charge of +2, one O atom nearby moves 3.5 Å, into the empty site (so that the vacancy is then on that atom's site), and then has 1 V at 1.62 Å. At a charge of +1, with one unpaired electron and 83% of the atoms' spin on one V, one O atom nearby moves 3.6 Å, into the empty site (so that the vacancy is then on that atom's site), and then has 1 V at 1.63 Å. At a charge of 0, one O atom nearby moves 2.3 Å, into the empty site (so that the vacancy is then on that atom's site), and then has 1 V at 1.65 Å and 2 H at 1.68 Å. At a charge of −1, with one unpaired electron and 81% of the atoms' spin on one V, one O atom nearby moves 2.7 Å, into the empty site (so that the vacancy is then on that atom's site), and then has 2 H at 1.63 Å and 1 V at 1.66 Å. At a charge of −2, one O atom nearby moves 2.7 Å, into the empty site (so that the vacancy is then on that atom's site), and then has 2 H at 1.64 Å and 1 V at 1.65 Å.", "These energies put the crystal 57 meV per atom above its competing phases of other formulas, so it is taken as level with them, which narrows the chemical potentials' range or fixes them.", "At a charge of 0 the defect can capture a hole from the valence-band top, which frees 1.75 eV. The atoms then rearrange, by 26.1 amu^½ Å in mass-weighted distance, and give 1.08 eV to phonons, so the emission peaks at 0.67 eV. Of that relaxation, 0.18 eV is the correction for the cell's size, mostly for the ions' polarisation beyond it. The motion and its forces are only those within the cell. An atom moves by 1.5 Å or more, so that distance is too long if a like site lies nearer. By the forces that set off that motion, the phonons' mean energy is 24 meV, and so the Huang–Rhys factor is 45. That makes the band 0.38 eV wide at half its height in the cold, and 0.57 eV at 300 K. The two states' parabolas cross 0.10 eV up, which is the classical barrier to capture without light. Any error in HSE06's gap passes into these energies. One pair of parabolas doesn't describe so long a move, so the phonons' energy, the Huang–Rhys factor and the barrier can't be trusted. The hole is taken from its band's edge, though by this method it first traps itself in this crystal, by 0.59 eV, which would lower the zero-phonon line by as much. In our tests in GaN, this method's emission peaks were 0.15 to 0.9 eV too low.", "That near the conduction-band bottom, and at so high a charge, (−1/−2) may not lie in the gap at all, given the error of the correction for the cell's size.", "H₂ and O₂ are taken as no richer than at 1000 K and 1 bar, and all else is at 0 K. With the Fermi level less than 0.51 eV above the valence-band top its energy is below zero, so it would form until it had pushed the Fermi level back. No growth is in equilibrium with so unstable a crystal. Its own atoms' chemical potentials are on average 0.06 eV higher than those that are used, and one element's may be many times that, which would shift the formation energies, but not the levels.", "The level (−1/−2) lies inside r²SCAN's own conduction band, and would leave the gap if it moved with that edge to HSE06's. By this method, the last electron at a charge of −2 is bound hardly more deeply, if at all, than one that traps itself in the perfect crystal, which gains 0.48 eV with its self-interaction avoided. So it may belong or pass to the host, and that charge may not be stable. At a charge of +2, +1, 0, −1 and −2 the vacancy has moved from the site that is named to a neighbouring one, which may be of another kind. Only the nearest neighbours are listed, so longer bonds may be left out. In such a compound of V, HSE06's gap may be too wide as well as too narrow, and the levels' depths err with it. The edges' error also passes into the formation energies of charged states, and of those with a shallow or localised carrier.", "The remaining notes are on the crystal's structure and ground state.", "The crystal's relaxation moved far from the starting structure.", "Its volume ends 9% smaller and its cell's a ends 8% shorter than in the measured structure from which it began. The calculation leaves out thermal and zero-point expansion."]}, "run_times": {"this_property": ["Our DFT code, r²SCAN single point (32 atoms, 24 k-points): 12 s on 4 vCPUs (AMD EPYC).", "Our DFT code, r²SCAN single point (32 atoms, 108 k-points): 17 s on 16 vCPUs (AMD EPYC).", "Our DFT code, r²SCAN single point with band energies, 3 runs (32 atoms, 24 k-points): from 10 s (bands at 25 k-points) to 14 s (bands at 36 k-points) on 16 vCPUs (AMD EPYC), summing to 38 s.", "Our DFT code, HSE06 single point with band energies (32 atoms, 24 k-points, bands at 3 k-points): 2.7 min on 16 vCPUs (AMD EPYC).", "Our DFT code, r²SCAN single point with band energies (32 atoms, 64 k-points, bands at 4 k-points): 9 s on 16 vCPUs (AMD EPYC).", "Our DFT code, r²SCAN DFPT Γ-point phonons, permittivity and Born charges with their ground state (32 atoms, 40 k-points, further k-points of its own for the field's response): 76 s on 16 vCPUs (AMD EPYC).", "pydefect, finite-size charge corrections, 21 runs: 2 to 6 s each on 4 vCPUs (AMD EPYC), summing to 74 s.", "Its runs, timed or not, include those on the perfect crystal, and any on an element, but not those behind its hull of competing phases."]}}